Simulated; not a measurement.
{"formula": "Zr2Ru", "space_group": "Cmcm", "property": "electric field gradients and quadrupole couplings", "method": {"name": "r²SCAN", "program": "dft", "known_error": "In our tests on 74 crystals, 83 quadrupole couplings of various elements lay typically 10% from the measured ones, and within 25% four times in five, though small ones can be far off."}, "notes": ["The gradients are for atoms at rest. Vzz is the tensor's principal value of largest size. A coupling is the size of eQVzz/h, for the isotope's tabulated quadrupole moment Q (Stone, IAEA, INDC(NDS)-0833, 2021). A site's number counts its element's sites in the structure's order."], "caution": "Some of these results are doubtful; see the notes after them.", "structure": {"cell": {"a": 3.311, "b": 14.355, "c": 4.813}, "sites": [["Zr", "4c", 0, 0.0766, 0.25], ["Zr", "4c", 0, 0.7672, 0.25], ["Ru", "4c", 0, 0.4216, 0.25]], "relaxed_in": "r²SCAN", "starting_structure": "a calculated one from the Open Quantum Materials Database"}, "values": {"sites": {"Zr1": {"Vzz_1e21_V_per_m2": -3.12, "asymmetry": 0.26, "isotope": "91Zr", "quadrupole_coupling_size_MHz": 13.3, "highest_NQR_line_MHz": 3.93}, "Zr2": {"Vzz_1e21_V_per_m2": 8.97, "asymmetry": 0.09, "isotope": "91Zr", "quadrupole_coupling_size_MHz": 38.2, "highest_NQR_line_MHz": 11.4}, "Ru": {"Vzz_1e21_V_per_m2": -3.38, "asymmetry": 0.14, "Vzz_axis": "along c", "isotope": "101Ru", "quadrupole_coupling_size_MHz": 37.6, "highest_NQR_line_MHz": 11.2}}}, "ground_state": {"method": "r²SCAN", "program": "dft", "energy_above_hull_meV_per_atom": 29, "magnetic_order": "none"}, "notes_on_the_results": {"notes": ["By Löwdin's projections, Ru's d orbitals hold 7.42 electrons, and dxy + dx²−y² − (dxz + dyz)/2 − dz² is −0.01, with z along the axis of Vzz. These counts move charge from anions to cations, so they compare only between sites with like neighbours, and to about 0.03 electron. A positive imbalance makes Vzz more positive, but uneven p orbitals, which aren't counted, often outweigh it.", "At Zr1 and Zr2, a coarser mesh of k-points may change the gradient by up to a quarter, or by 0.04 × 10²¹ V/m² where it is small.", "The remaining notes are on the crystal's structure and ground state.", "Another structure of this formula, one from Alexandria in space group P4/mmm, lies 7 meV per atom below the crystal."]}, "run_times": {"this_property": ["r²SCAN single point with electric field gradients, 2 runs (6 atoms): 9 s (1,760 k-points) and 12 s (3,600 k-points) on 16 vCPUs (AMD EPYC).", "r²SCAN single point (6 atoms, 750 k-points): 24 s on 4 vCPUs (AMD EPYC).", "Together these used 7.2 vCPU-minutes."]}}